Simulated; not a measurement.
{"formula": "CaIn5Al", "space_group": "P4/mmm", "property": "orbital make-up of the electronic states", "method": {"name": "r²SCAN, with Löwdin's projections of the states", "program": "our DFT code", "known_error": "In our tests on 61 crystals, our DFT code and VASP agreed within 0.05 eV on a centre and 1 point on a share nine times in ten, but another choice of orbitals often changes a share by 10 to 60% of itself, and typically moves a centre by 0.1 eV, or by 0.3 for an early metal's d and 0.7 for a metal's p."}, "notes": ["Our DFT code projects the states on free atoms' orbitals, made orthogonal by Löwdin's method, and our own script averages over energy, so counts and shares are approximate.", "A shell's centre is the mean energy of the middle 80% of its filled states, over all its element's atoms, and its marks are the means around their 10% and 90% points. Its count includes its share of the bonds, so a formally empty shell has one too.", "Energies are from the Fermi level, and states are counted down to −17 eV. A shell may have gaps between its marks, so its centre is a mean and needn't be a level. Weight in a distant band can pull a mark far out, and the centre too.", "Densities of states are of both spins, and are converged to about 5%, except beside narrow peaks and in dips. Those at the Fermi level are averaged over about 0.1 eV, so beside a steep edge they take in its tail.", "The rest of the states lies in shells that aren't named, such as most elements' outer s, or in no orbital, as between the atoms. Most metals' empty p shells aren't projected on, so their neighbours' counts and shares take in part of that weight.", "The empty d shell of Ca is projected on for the shares, and not for the counts.", "The d shell of Ca is wide enough to take in part of the neighbours' states, so its weight at the Fermi level can be too high.", "These states are calculated without spin–orbit coupling, which would split In 5p."], "structure": {"cell": {"a": 4.864, "c": 7.571}, "sites": [["Ca", "1a", 0, 0, 0], ["In", "1c", 0.5, 0.5, 0], ["In", "4i", 0, 0.5, 0.2927], ["Al", "1b", 0, 0, 0.5]], "relaxed_in": "r²SCAN", "starting_structure": "a calculated one from the Alexandria database"}, "values": {"filled_shells": {"In 5s": {"electrons_per_atom": 1.3, "centre_eV": -5.02, "lower_mark_eV": -8.4, "upper_mark_eV": -1.1}, "In 5p": {"electrons_per_atom": 2.0, "centre_eV": -3.08, "lower_mark_eV": -7.3, "upper_mark_eV": -0.6}, "Al 3p": {"electrons_per_atom": 2.2, "centre_eV": -4.18, "lower_mark_eV": -7.7, "upper_mark_eV": -1.1}}, "states_at_the_fermi_level_per_eV_per_atom": 0.36, "mean_states_per_eV_per_atom_in_ranges_from_the_fermi_level": {"−1.5 to 0 eV": 0.42, "−0.3 to 0 eV": 0.38, "0 to 0.3 eV": 0.33, "0 to 1.5 eV": 0.43}, "shares_at_the_fermi_level_percent": {"In 5p": 59, "In 5s": 20, "Ca 3d": 10, "Al 3p": 6, "the rest": 5}, "states_at_the_fermi_level_per_eV_per_atom_of_its_element": {"Ca 3d": 0.26, "In 5s": 0.1, "In 5p": 0.29, "Al 3p": 0.15}}, "ground_state": {"method": "r²SCAN", "program": "our DFT code", "energy_above_hull_meV_per_atom": 63, "magnetic_order": "none"}, "notes_on_the_results": {"notes": ["Within 1.5 eV of the Fermi level the density of states, per eV and atom and averaged over about 0.1 eV, is highest (0.50) at the upper end of that range. Within 1.5 eV of the Fermi level it is lowest (0.31) at the lower end of that range."]}, "run_times": {"this_property": ["Our DFT code, r²SCAN single point with density of states, 2 runs (7 atoms, 245 k-points, 1,764-point k-mesh for the density of states): 31 to 33 s each on 4 vCPUs (AMD EPYC).", "Of these, the runs added for the analysis of the shells (methods run: r²SCAN) used 2.1 vCPU-minutes.", "Of these, the runs added for the analysis of the Fermi level (methods run: r²SCAN) used 2.2 vCPU-minutes.", "A calculation may also rest on runs that weren't added for it."]}}